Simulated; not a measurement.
{"formula": "RbTlPdBr4", "space_group": "Pmmm", "property": "Bader charges", "method": {"name": "r²SCAN+rVV10, with Bader's analysis of the density", "program": "our DFT code", "known_error": "In our tests on over 100 crystals, our DFT code's and VASP's mean charges of an element differed by 0.01 e in the median, and by about 0.3 e at most, in perchlorates, where our DFT code's match a calculation with all the electrons."}, "notes": ["A Bader charge is not an oxidation state: in a salt it's usually smaller, and in an alloy it also counts how the atoms share the space.", "Our own script averages the atoms' charges, and gives any maximum of the density on a bond between two like atoms of a non-metal or metalloid to those atoms.", "The values leave out spin–orbit coupling.", "The remaining notes are on the crystal's structure and ground state.", "In our tests on compounds of Rh, Ir, Pd, Pt or Au with oxygen or a halogen, the gap in r²SCAN+rVV10 was typically 30 to 50% narrower than HSE06's, which may itself be too wide."], "values": {"mean_charges_e": {"Rb": 0.84, "Tl": 0.7, "Pd": 0.45, "Br": -0.5}, "mean_basin_volumes_Å3": {"Rb": 27.3, "Tl": 31.1, "Pd": 23.4, "Br": 36.0}}, "structure": {"cell": {"a": 4.358, "b": 7.386, "c": 7.533}, "sites": [["Rb", "1a", 0, 0, 0], ["Tl", "1g", 0, 0.5, 0.5], ["Pd", "1d", 0.5, 0, 0.5], ["Br", "4v", 0.5, 0.236, 0.2704]], "relaxed_in": "r²SCAN+rVV10", "starting_structure": "a calculated one from the Open Quantum Materials Database"}, "ground_state": {"method": "r²SCAN+rVV10", "program": "our DFT code", "energy_above_hull_meV_per_atom": 15, "magnetic_order": "none"}, "notes_on_the_results": {"notes": ["The basins leave out 7% of the cell, where the density is under 0.001 electrons per bohr³."]}, "run_times": {"this_property": ["Our DFT code, r²SCAN+rVV10 single point with Bader charges (7 atoms, 160 k-points): 28 s on 4 vCPUs (Intel Xeon)."]}}